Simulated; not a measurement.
{"formula": "Ti2Co2Ni2GaAl", "space_group": "P-4m2", "property": "relaxed structure and formation energy", "method": {"name": "r²SCAN", "program": "dft", "known_error": "On magnetic metals in our tests, it missed measured formation enthalpies by 0.08 eV per atom and volumes by 2% on average. Its competing phases and elements may have used any of our builds. Put on one zero, their energies agreed within 0.13 meV per atom in nine of ten, but about one magnetic run in fifty ended in another state."}, "notes": ["A learned potential took the relaxation's first steps, and DFT finished it. No distortion of lower symmetry was looked for, except any that an order of spins or orbitals brings, so the crystal may be unstable against one.", "The hull is built from a list of measured and predicted phases of these elements, in the same method. Most of those were relaxed by a learned potential and then loosely by DFT, which in a few left the potential's cell as it was.", "In our tests the cohesive energies of 22 transition metals missed by 0.4 eV per atom on average, and a compound carries its elements' errors in proportion.", "The states at the Fermi level are averaged over about 0.1 eV.", "A label such as Ti1 counts that element's sites, in the structure's order.", "Our list of phases has no other structure of this formula, so none was compared.", "r²SCAN puts the magnetic metals Cr, Fe and Co too low in energy beside many of their compounds, so one that has been made can seem unstable, most of all where that element is among its competing phases. In our tests, the formation energies of CoSb, Co₂P, Zr₂Co, HfCo₂, FeGe, FeSi and Cr₃Si lay about 0.1 to 0.2 eV per atom above measured ones, but those of Pt's alloys with Cr or Fe (CrPt₃, FePt, FePt₃ and Fe₃Pt) lay about as far below.", "r²SCAN can give a metal moments that are too large, or that the real one lacks, and can choose the wrong order."], "structure": {"cell": {"a": 4.137, "c": 5.851}, "sites": [["Ti", "1a", 0, 0, 0], ["Ti", "1c", 0.5, 0.5, 0.5], ["Co", "2g", 0, 0.5, 0.2513], ["Ni", "2g", 0, 0.5, 0.7478], ["Ga", "1b", 0.5, 0.5, 0], ["Al", "1d", 0, 0, 0.5]], "relaxed_in": "r²SCAN", "before_relaxation": {"source": "a calculated one from the Open Quantum Materials Database", "space_group": "P-4m2", "cell": {"a": 4.133, "c": 5.848}, "sites": [["Ti", "1a", 0, 0, 0], ["Ti", "1c", 0.5, 0.5, 0.5], ["Co", "2g", 0, 0.5, 0.2514], ["Ni", "2g", 0, 0.5, 0.749], ["Ga", "1b", 0.5, 0.5, 0], ["Al", "1d", 0, 0, 0.5]]}}, "values": {"formation_energy_eV_per_atom": -0.584, "energy_above_hull_meV_per_atom": 0, "cohesive_energy_eV_per_atom": 4.9, "band_gap_eV": 0.0, "states_at_fermi_level_per_eV_per_atom": 0.21, "unenhanced_sommerfeld_coefficient_mJ_per_K2_per_mol_of_atoms": 0.49, "density_g_per_cm3": 7.09, "volume_Å3_per_atom": 12.52, "magnetic_order": "ferromagnetic", "kind_of_order_is_decided_in_this_method": true, "net_moment_μB_per_formula_unit": 4.0, "dimensions_of_bonding": 3, "is_polar": false, "nearest_neighbours_Å": {"Ni–Al": 2.53, "Ti–Co": 2.53, "Ti–Ni": 2.53, "Co–Ga": 2.54}, "neighbours": {"Ti1": "4 Co at 2.54 Å, 4 Ni at 2.54 Å, 4 Ga at 2.93 Å and 2 Al at 2.93 Å", "Ti2": "4 Ni at 2.53 Å, 4 Co at 2.53 Å, 4 Al at 2.93 Å and 2 Ga at 2.93 Å", "Co": "4 Ti (2 at 2.53 and 2 at 2.54 Å), 2 Al at 2.53 Å, 2 Ga at 2.54 Å and 6 Ni (1 at 2.91, 4 at 2.93 and 1 at 2.95 Å)", "Ni": "4 Ti (2 at 2.53 and 2 at 2.54 Å), 2 Al at 2.53 Å, 2 Ga at 2.54 Å and 6 Co (1 at 2.91, 4 at 2.93 and 1 at 2.95 Å)", "Ga": "4 Co at 2.54 Å, 4 Ni at 2.54 Å and 6 Ti at 2.93 Å", "Al": "4 Ni at 2.53 Å, 4 Co at 2.53 Å and 6 Ti at 2.93 Å"}, "lowest_mixture_of_other_formulas": [{"formula": "Co2TiAl", "space_group": "Fm-3m", "share_of_atoms": 0.5, "formation_energy_eV_per_atom": -0.604, "structure_is_from": "the Materials Project"}, {"formula": "Ni2TiGa", "space_group": "Fm-3m", "share_of_atoms": 0.5, "formation_energy_eV_per_atom": -0.555, "structure_is_from": "the Materials Project"}], "energy_above_that_mixture_meV_per_atom": -4}, "notes_on_the_results": {"notes": ["The formation energy is relative to ω-Ti (lower in r²SCAN than its usual form), ferromagnetic fcc Co (lower in r²SCAN than its usual form), ferromagnetic fcc Ni, α-Ga and fcc Al.", "Its electrons could fill whole bands, but these overlap the next by at least 1.12 eV."]}, "run_times": {"relaxation_and_ground_state": ["The learned potential PET-OMat, first guess at the structure, which DFT may not use (8 atoms): 7 s on 4 vCPUs (Intel Xeon).", "r²SCAN single point, 16 runs: from 11 s (8 atoms, 288 k-points, light settings) to 61 s (16 atoms, 144 k-points, spin-polarised, light settings) on 4 vCPUs (AMD EPYC), summing to 9.1 min.", "r²SCAN single point, 5 runs (spin-polarised): from 23 s to 46 s (both of those: 16 atoms, 432 k-points) on 16 vCPUs, summing to 2.8 min.", "r²SCAN relaxation, 5 runs (spin-polarised): from 14 s (8 atoms, 392 k-points, 5 steps) to 46 s (16 atoms, 432 k-points, 4 steps) on 16 vCPUs (AMD EPYC), summing to 2.7 min.", "r²SCAN single point with band energies (8 atoms, 864 k-points, bands at 207 k-points, spin-polarised): 20 s on 16 vCPUs (AMD EPYC).", "r²SCAN single point with band energies (8 atoms, 864 k-points, bands at 12 k-points, spin-polarised): 37 s on 4 vCPUs (AMD EPYC).", "Together these used 2.2 vCPU-hours."]}}